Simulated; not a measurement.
{"formula": "YCo2SiP", "space_group": "I4mm", "property": "Bader charges", "method": {"name": "r²SCAN, with Bader's analysis of the density", "program": "our DFT code", "known_error": "In our tests on over 100 crystals, our DFT code's and VASP's mean charges of an element differed by 0.01 e in the median, and by about 0.3 e at most, in perchlorates, where our DFT code's match a calculation with all the electrons."}, "notes": ["A Bader charge is not an oxidation state: in a salt it's usually smaller, and in an alloy it also counts how the atoms share the space.", "Our own script averages the atoms' charges, and gives any maximum of the density on a bond between two like atoms of a non-metal or metalloid to those atoms.", "Electrons between the atoms, as in an electride, count as an atom's unless the density has a maximum there.", "The remaining notes are on the crystal's structure and ground state.", "r²SCAN puts the magnetic metals Cr, Fe and Co too low in energy beside many of their compounds, so one that has been made can seem unstable, most of all where that element is among its competing phases.", "r²SCAN can give a metal moments that are too large, or that the real one lacks, and can choose the wrong order."], "values": {"mean_charges_e": {"Y": 1.73, "Co": -0.34, "Si": 0.02, "P": -1.08}, "mean_basin_volumes_Å3": {"Y": 13.9, "Co": 12.6, "Si": 14.2, "P": 17.3}}, "structure": {"cell": {"a": 3.881, "c": 9.376}, "sites": [["Y", "2a", 0, 0, 0], ["Co", "4b", 0, 0.5, 0.2459], ["Si", "2a", 0, 0, 0.3689], ["P", "2a", 0, 0, 0.6295]], "relaxed_in": "r²SCAN", "starting_structure": "a calculated one from the Open Quantum Materials Database"}, "ground_state": {"method": "r²SCAN", "program": "our DFT code", "energy_above_hull_meV_per_atom": 16, "magnetic_order": "ferromagnetic"}, "run_times": {"this_property": ["Our DFT code, r²SCAN single point with Bader charges (5 atoms, 1,728 k-points, spin-polarised): 78 s on 4 vCPUs (AMD EPYC)."]}}